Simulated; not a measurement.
{"formula": "C9H9BrO", "space_group": "P2_1/c", "property": "relaxed structure and formation energy", "method": {"name": "r²SCAN+rVV10", "program": "dft", "known_error": "On molecular and organic crystals with hydrogen in our tests, none with a Hubbard U, it put 14 formation energies 0.1 eV per atom below their measured enthalpies, and made volumes 5% too small, on average. Its competing phases and elements may have used any of our builds. Put on one zero, their energies agreed within 0.13 meV per atom in nine of ten, but about one magnetic run in fifty ended in another state."}, "notes": ["The hull is built from a list of measured and predicted phases of these elements, in the same method. Most of those were relaxed by a learned potential and then loosely by DFT, which in a few left the potential's cell as it was.", "The formation energy leaves out zero-point energy, which matters with so much hydrogen.", "The cohesive energy is relative to free atoms, and not to free molecules.", "An organic compound can lie far above the hull and still keep, since its bonds change only over high barriers.", "The groups are judged by their atoms' distances, and leave out bonds to metals.", "A label such as C1 counts that element's sites, in the structure's order.", "The formation energy is relative to graphite, H₂ molecules, O₂ molecules and solid Br₂.", "Our list of phases has no other structure of this formula, so none was compared.", "In a crystal of molecules, the gap in r²SCAN+rVV10 was typically 35 to 45% narrower than by G₀W₀ in our tests."], "structure": {"cell": {"a": 11.906, "b": 4.87, "c": 15.872, "beta": 120.76}, "sites": [["C", "4e", 0.1076, 0.0577, 0.1369], ["C", "4e", 0.1198, 0.717, 0.2691], ["C", "4e", 0.171, 0.5865, 0.7346], ["C", "4e", 0.201, 0.6035, 0.3616], ["C", "4e", 0.2287, 0.1377, 0.1326], ["C", "4e", 0.3013, 0.5057, 0.7921], ["C", "4e", 0.3318, 0.6813, 0.4179], ["C", "4e", 0.333, 0.2078, 0.2386], ["C", "4e", 0.3836, 0.6227, 0.883], ["H", "4e", 0.0191, 0.6496, 0.2245], ["H", "4e", 0.0402, 0.5739, 0.5763], ["H", "4e", 0.0544, 0.2417, 0.1367], ["H", "4e", 0.1635, 0.052, 0.8897], ["H", "4e", 0.2633, 0.5345, 0.6081], ["H", "4e", 0.3157, 0.0854, 0.7573], ["H", "4e", 0.3935, 0.587, 0.4891], ["H", "4e", 0.4859, 0.565, 0.9247], ["H", "4e", 0.4911, 0.1286, 0.7509], ["O", "4e", 0.4627, 0.1882, 0.2593], ["Br", "4e", 0.2005, 0.0681, 0.539]], "relaxed_in": "r²SCAN+rVV10", "before_relaxation": {"source": "a measured one from the Crystallography Open Database", "space_group": "P2_1/c", "cell": {"a": 12.286, "b": 4.978, "c": 16.059, "beta": 120.22}, "sites": [["C", "4e", 0.1141, 0.0493, 0.1387], ["C", "4e", 0.1254, 0.7235, 0.2698], ["C", "4e", 0.1752, 0.5916, 0.7344], ["C", "4e", 0.2032, 0.613, 0.3601], ["C", "4e", 0.2289, 0.1253, 0.1315], ["C", "4e", 0.301, 0.5151, 0.7885], ["C", "4e", 0.3282, 0.6858, 0.4132], ["C", "4e", 0.3321, 0.1879, 0.2335], ["C", "4e", 0.3794, 0.6263, 0.8783], ["H", "4e", 0.0411, 0.6735, 0.2338], ["H", "4e", 0.0584, 0.5696, 0.5868], ["H", "4e", 0.0677, 0.2068, 0.1388], ["H", "4e", 0.1707, 0.0113, 0.8851], ["H", "4e", 0.2549, 0.5342, 0.6101], ["H", "4e", 0.3216, 0.1295, 0.7511], ["H", "4e", 0.3793, 0.6082, 0.4733], ["H", "4e", 0.4637, 0.5769, 0.9142], ["H", "4e", 0.4872, 0.198, 0.754], ["O", "4e", 0.4552, 0.1543, 0.2497], ["Br", "4e", 0.2002, 0.0849, 0.5404]]}}, "values": {"formation_energy_eV_per_atom": -0.14, "energy_above_hull_meV_per_atom": 163, "cohesive_energy_eV_per_atom": 4.88, "band_gap_eV": 4.18, "gap_is_direct": true, "least_direct_gap_eV": 4.18, "density_g_per_cm3": 1.79, "volume_Å3_per_atom": 9.88, "magnetic_order": "none", "covalent_groups_of_non_metals_per_formula_unit": {"C9H9BrO": 1}, "dimensions_of_bonding": 0, "is_polar": false, "nearest_neighbours_Å": {"H–O": 0.99, "C–H": 1.08, "C–C": 1.39, "C–Br": 1.96}, "neighbours": {"C1": "2 H at 1.09 and 1.10 Å (108° apart) and 2 C at 1.51 and 1.53 Å (C–C–C 100°)", "C2, C4, C7 and C9": "1 H at 1.08 to 1.09 Å and 2 C at 1.39 Å (C–C–C 118 to 121°)", "C3 and C6": "3 C at 1.39 to 1.51 Å", "C5": "1 H at 1.09 Å, 2 C at 1.53 Å (C–C–C 105°) and 1 Br at 1.96 Å", "C8": "1 H at 1.10 Å, 1 O at 1.41 Å and 2 C at 1.51 and 1.53 Å", "H1, H2, H3, H4, H5, H6, H7 and H8": "1 C at 1.08 to 1.10 Å", "H9": "1 O at 0.99 Å, facing 1 O at 1.67 Å (O–H···O 177°)", "O": "1 H at 0.99 Å and 1 C at 1.41 Å", "Br": "1 C at 1.96 Å"}, "lowest_mixture_of_other_formulas": [{"formula": "CH4", "space_group": "I-43m", "share_of_atoms": 0.375, "formation_energy_eV_per_atom": -0.258, "structure_is_from": "the Materials Project"}, {"formula": "C", "share_of_atoms": 0.375}, {"formula": "(H3O)Br", "space_group": "R3m", "share_of_atoms": 0.25, "formation_energy_eV_per_atom": -0.827, "structure_is_from": "the Materials Project"}], "energy_above_that_mixture_meV_per_atom": 163}, "measured": ["Measured at an unlisted temperature: a = 12.286 Å, b = 4.978 Å, c = 16.059 Å and β = 120.22° (Chem.Commun., 2011; COD 7106529). The relaxed volume is 6.8% smaller. In the measured cell, the relaxed fractional coordinates put every atom but H within 0.22 Å of its measured place, and every H within 0.36 Å. A measured place of H is often rough, above all where it was found with X-rays, which hardly see H and put it too near the atom that it is bonded to."], "notes_on_the_results": {"notes": ["DFT reaches this structure both by itself and after a learned potential has taken the relaxation's first steps. No distortion of lower symmetry was looked for, except any that an order of spins or orbitals brings, so the crystal may be unstable against one.", "Its volume ends 7% smaller than in the measured structure from which it began. The calculation leaves out thermal and zero-point expansion.", "The strongest bonds, judged by their lengths, form separate C₉H₉OBr groups, and the shortest contact between those is H–O at 1.67 Å. Between atoms other than H it is O–O at 2.66 Å.", "No moments survive from a start with parallel spins.", "The band gap is direct, at the zone-boundary point k = (0.5, 0.5, 0). The conduction bands are as low at the zone-boundary point k = (0.5, 0, 0), to within 0.01 eV. Here k is in the reciprocal axes of the conventional cell."]}, "run_times": {"relaxation_and_ground_state": ["The learned potential PET-MAD, first guess at the structure, which DFT may not use (80 atoms): 33 s on 4 vCPUs (Intel Xeon).", "r²SCAN+rVV10 single point, 2 runs (80 atoms, spin-polarised): 19 s (16 k-points) and 20 s (12 k-points) on 16 vCPUs (AMD EPYC).", "r²SCAN+rVV10 relaxation, 4 runs (80 atoms): from 18 s (12 k-points, 6 steps) to 43 s (12 k-points, 13 steps) on 16 vCPUs, summing to 1.9 min.", "r²SCAN+rVV10 single point with band energies, 2 runs (80 atoms, 16 k-points): 31 s (bands at 36 k-points) and 37 s (bands at 45 k-points) on 16 vCPUs.", "Together these used 60 vCPU-minutes."]}}